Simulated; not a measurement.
{"series": "Knocking atoms off hydroxylated monoclinic HfO₂(-111), with 2.3 terminal OH and 2.3 bridging OH per nm², along the normal", "what_changes": "the kicked atoms", "about": "These values are gathered from the members' own records, and the series may have further members that aren't given here. A pair of members is compared in the methods that have both. The methods disagree on it if two put it in opposite orders, each by more than any stated margin, and it's otherwise too close to tell if one is within that margin. Signs are counted likewise. A percentage is null where the mean size is within the margin. Agreement between methods doesn't show that they're right.", "quantities": [{"quantity": "the least kick that takes it off, in eV", "methods_and_checks": ["Molecular dynamics in r²SCAN in VASP, on few k-points, with each threshold found to within 3%. Where surfaces are compared, each has one site, chosen for its few bonds to the host, and beside a foreign atom if any is. It needn't be the easiest site. A group's atoms all get the same velocity, and the threshold for a recoil of just one of them could be quite different. A sample was searched again in other functionals. Three thresholds in r²SCAN were checked against electron-beam damage. A threshold's largest part is the energy to free an atom, which was checked by 24 elements' cohesive energies, without zero-point or spin–orbit terms. In r²SCAN those are a mean of 0.36 eV (6%) off, and the differences between elements 0.51 eV (25%), of which 94% have the right sign. The three thresholds meet the marks that were set beforehand, and those differences miss theirs, of 20%. Neither check has a surface of this sort, so it's unchecked."], "members": [{"member": "H from atom 123, with 1 bond to O", "r²SCAN": 5.74}, {"member": "Hf from atom 105, with 6 bonds to O", "note": "HfO₂(OH) leaves. After a weaker kick it comes back while moving fast sideways, and might then bounce off. Its own record lists doubts.", "r²SCAN": 21.5}, {"member": "Hf(OH) from atom 96, with 6 bonds to O", "note": "HfO₂(OH) leaves. Its own record lists doubts.", "r²SCAN": 24.8}, {"member": "O from atom 111, with 3 bonds to Hf", "r²SCAN": 10.5}, {"member": "OH from atom 114, with 2 bonds to Hf", "r²SCAN": 7.78}, {"member": "OH from atom 120, with 1 bond to Hf", "note": "Its own record lists doubts.", "r²SCAN": 6.44}]}, {"quantity": "the frozen removal energy, in eV", "methods_and_checks": ["In VASP, on few k-points. The energy to take the kicked atoms far away with every atom frozen, theirs and the slab's, as single points on the r²SCAN structure. The slab and the free atoms are each neutral, and each the lowest that a few starting spins led to. The other methods start from r²SCAN's electronic states, and only rVV10 has long-range dispersion. Nothing relaxes, so it's more than a desorption energy. It can't be measured."], "members": [{"member": "H from atom 123, with 1 bond to O", "r²SCAN": 5.04, "r²SCAN+rVV10": 5.07, "PBEsol": 5.31, "RPBE": 4.86, "HSE06": 5.08}, {"member": "Hf from atom 105, with 6 bonds to O", "note": "Its own record lists doubts.", "r²SCAN": 24.6, "r²SCAN+rVV10": 24.93, "PBEsol": 24.55, "RPBE": 22.16, "HSE06": 24.7}, {"member": "Hf(OH) from atom 96, with 6 bonds to O", "note": "Its own record lists doubts.", "r²SCAN": 19.88, "r²SCAN+rVV10": 20.31, "PBEsol": 19.64, "RPBE": 17.29, "HSE06": 19.87}, {"member": "O from atom 111, with 3 bonds to Hf", "r²SCAN": 9.67, "r²SCAN+rVV10": 9.76, "PBEsol": 9.96, "RPBE": 8.99, "HSE06": 9.33}, {"member": "OH from atom 114, with 2 bonds to Hf", "r²SCAN": 6.78, "r²SCAN+rVV10": 6.9, "PBEsol": 7.07, "RPBE": 6.09, "HSE06": 6.63}, {"member": "OH from atom 120, with 1 bond to Hf", "note": "Its own record lists doubts.", "r²SCAN": 5.96, "r²SCAN+rVV10": 6.04, "PBEsol": 6.25, "RPBE": 5.52, "HSE06": 5.86}], "agreement": {"margin": 0.1, "all methods": {"on_each_member's_sign": {"agree": 6, "disagree": 0}, "on_each_pair's_order": {"agree": 15, "disagree": 0}}, "r²SCAN+rVV10 against r²SCAN": {"on_each_member's_sign": {"agree": 6, "disagree": 0}, "on_each_pair's_order": {"agree": 15, "disagree": 0}, "mean_difference": 0.18, "mean_absolute_difference_as_percent_of_the_mean_size": 1.5, "mean_absolute_difference_in_changes_between_members_as_percent_of_their_mean_size": 2.0}, "PBEsol against r²SCAN": {"on_each_member's_sign": {"agree": 6, "disagree": 0}, "on_each_pair's_order": {"agree": 15, "disagree": 0}, "mean_difference": 0.142, "mean_absolute_difference_as_percent_of_the_mean_size": 2.0, "mean_absolute_difference_in_changes_between_members_as_percent_of_their_mean_size": 2.6}, "RPBE against r²SCAN": {"on_each_member's_sign": {"agree": 6, "disagree": 0}, "on_each_pair's_order": {"agree": 15, "disagree": 0}, "mean_difference": -1.17, "mean_absolute_difference_as_percent_of_the_mean_size": 9.8, "mean_absolute_difference_in_changes_between_members_as_percent_of_their_mean_size": 12.7}, "HSE06 against r²SCAN": {"on_each_member's_sign": {"agree": 6, "disagree": 0}, "on_each_pair's_order": {"agree": 15, "disagree": 0}, "mean_difference": -0.0767, "mean_absolute_difference_as_percent_of_the_mean_size": 1.0, "mean_absolute_difference_in_changes_between_members_as_percent_of_their_mean_size": 2.0}}}]}